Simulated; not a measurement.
{"formula": "KSr3IrO6", "space_group": "R-3c", "property": "band gap", "method": {"name": "HSE06, without phonons or spin–orbit coupling", "program": "dft", "known_error": "In our one test on a magnet of a 4d or 5d metal HSE06's gap was about 2 eV wider than the measured one, and in 44 magnetic insulators of 3d metals it missed by 0.7 eV on average."}, "notes": ["HSE06 with spin–orbit coupling isn't set up here for magnets.", "Spin–orbit coupling, which is left out, may change this gap.", "An atomic sphere holds only a third to three quarters of a 4d or 5d ion's spin.", "The remaining notes are on the crystal's structure and ground state.", "The ground state's two gaps alone don't show whether spin–orbit coupling has inverted the bands.", "The magnetic orders were compared without spin–orbit coupling, which is strong on Ir, and can change which is lowest.", "r²SCAN can choose the wrong magnetic order, or give one to a crystal that really has none."], "caution": "Some of these results are doubtful; see the notes after them.", "values": {"band_gap_eV": 1.31, "gap_type": "direct", "valence_top_at": "Γ", "conduction_bottom_at": "Γ", "least_direct_gap_eV": 1.31, "band_gap_with_spin_orbit_eV": null, "sizes_of_the_largest_moments_within_atomic_spheres_μB": {"Ir": 0.93}}, "structure": {"cell": {"a": 9.627, "c": 12.212}, "sites": [["K", "6a", 0, 0, 0.25], ["Sr", "18e", 0.3598, 0, 0.25], ["Ir", "6b", 0, 0, 0], ["O", "36f", 0.0277, 0.1857, 0.4096]], "relaxed_in": "r²SCAN", "starting_structure": "a calculated one from the Open Quantum Materials Database"}, "ground_state": {"method": "r²SCAN", "program": "dft", "energy_above_hull_meV_per_atom": 0, "band_gap_eV": 0.13, "band_gap_with_spin_orbit_eV": 0.11, "magnetic_order": "antiferromagnetic"}, "notes_on_the_results": {"notes": ["HSE06 can hold up moments and open a false gap in a compound of a 4d or 5d metal that is really a metal, as many ruthenates and molybdates are.", "The remaining notes are on the crystal's structure and ground state.", "By the formula's charges, its Ir has four 5d electrons, and in an octahedron spin–orbit coupling usually leaves such an ion with no moment (J = 0). So the real crystal may well have no moments on Ir, and no order of them. In our tests K₂OsBr₆ and Ba₂YIrO₆ kept their moments even with the coupling, though both are really non-magnetic (Warzanowski et al., doi:10.1103/PhysRevB.108.125120, 2023; and Hammerath et al., arXiv:1707.06027, 2017)."]}, "run_times": {"this_property": ["HSE06 single point with band energies, 2 runs (22 atoms, 3×3×3 k-mesh, bands at 3 k-points, spin-polarised): 42 to 90 s each on 16 vCPUs."]}}